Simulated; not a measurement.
{"material": "amorphous SiO₂/largely crystalline HfO₂ with an oxide layer of 75% Ta and 25% Mg", "family": "dipole layers between amorphous silica and largely crystalline hafnia", "design": {"dopant": "Mg", "codopant": "Ta", "share": 75}, "added_cations_1e14_per_cm2": {"Mg": 1.81, "Ta": 5.44}, "method": "Learned potentials made this structure. NEP89 quenched the two films, and PET-MAD relaxed them, and then, with every mass set to 25 u, melted the middle of the stack at 5000 K, held it at 3200 K for 4.5 ps, cooled it to 1400 K in 9 ps and then to 100 K, and relaxed it. r²SCAN at 500 eV (PAW, Γ point, dipole correction) then relaxed it for up to 12 steps, towards 0.12 eV/Å. Atoms tagged 0 stayed where the potentials put them, and those tagged 2 moved as one body. The undoped stacks' and crystalline oxides' values were calculated beforehand in the DFT code, with the same PAW files. A threshold shift is the vacuum step of a blank, which is the same stack with a layer of HfO₂, less this stack's.", "check_against_measurements": "This method missed its check: for six elements, differences between mean shifts were 0.32 V off, where 0.25 was allowed and predicting no change gives 0.44. That supports a large change's direction, and not its size. The other quantities are unchecked.", "limits": "There is no silicon channel, gate metal or fixed charge, and the layer was put at the interface by hand. The potentials have no explicit long-range electrostatics. PET-MAD's energies favour large dipoles more than r²SCAN's do, so it probably exaggerates differences between layers. The slab's free faces can set its gap. The melt's height is fixed by an assumed volume for each oxide, which the added thickness mostly repeats.", "note": "This is one small glass. Its step scatters from glass to glass by 0.6 to 1.2 V, depending on the layer, so only the mean of many is a prediction. A state's shares are as the DFT code divides it among the atoms, and another division would give other shares.", "zero_of_the_shifts": "The blank only adds HfO₂ to HfO₂, which should shift nothing, yet its vacuum step lies 0.26 ± 0.05 V from that of the stack with no layer, for an unknown cause. So the zero of these shifts is unsure by about that much, and those from the blank were mostly more negative than the measured ones. This layer's mean shift is negative from the blank and positive from the stack with no layer, so the calculation doesn't show which way it moves a threshold.", "threshold_shift_of_all_cells_V": {"mean": -0.148, "standard_error": 0.067, "cells": 127, "mean_from_the_stack_with_no_layer": 0.116}, "r2SCAN": {"vacuum_step_hafnia_less_silica_eV": -2.129, "slab_gap_eV": 3.915, "highest_filled_state_shares": {"O": 0.94, "Si": 0.03, "Hf": 0.0, "Ta": 0.01, "Mg": 0.01}, "lowest_empty_state_shares": {"O": 0.36, "Si": 0.0, "Hf": 0.12, "Ta": 0.51, "Mg": 0.0}, "threshold_shift_V": 0.511, "largest_force_left_eV_per_angstrom": 0.062, "dopants": {"Mg": {"effective_coordination_number": 3.98, "oxygen_bond_angstrom": 1.978, "share_of_its_oxygens_on_Si": 0.11, "share_of_its_oxygens_on_Hf": 0.78}, "Ta": {"effective_coordination_number": 4.79, "oxygen_bond_angstrom": 1.913, "share_of_its_oxygens_on_Si": 0.29, "share_of_its_oxygens_on_Hf": 0.5}}, "Si_O_Si_bridges": 43, "oxygens_on_one_Si": 10, "O_O_bonds": 0}, "structure_from_the_learned_potentials": {"cell_angstrom": [10.5, 10.5, 29.0], "elements": "O O O O Si O Si O O O O O Si O O Si Si Si O Si Si O O O Si O Si O O Si O O O Si O O O O O Si Si O O Si O O O O O Si Si O O O O O O Si Si O Si O O O Si Si O O Si O O Si O O Hf Hf O O O O O O O O O Hf Hf O Hf O Hf Hf Hf Hf O O Hf O Hf O O O O O O O O Hf Hf O Hf Hf Hf O O O Hf O O O O O O Hf O Hf O O O O O O Hf Hf O O O Hf O O O O Hf Hf Ta O O O Ta O Ta O O Mg O O O O Mg Ta Ta O O O O O Ta O O", "tags": "1011000011011110101110010000111011011111000100010111010000001110010100101121121211222112121112222122121112122222112222212112111112122121111222121111111111111111111111111", "positions_angstrom": [[3.837, 8.989, 8.735], [8.443, 6.073, 7.605], [5.614, 2.324, 10.146], [10.038, 1.687, 16.46], [9.724, 2.888, 8.086], [2.887, 0.908, 7.791], [4.263, 3.494, 6.758], [10.034, 6.24, 5.595], [6.544, 0.159, 12.172], [4.293, 7.113, 18.147], [4.219, 4.968, 6.092], [8.316, 6.245, 10.136], [4.281, 3.277, 9.89], [5.725, 7.235, 9.778], [7.644, 8.445, 11.236], [7.697, 0.242, 5.616], [2.431, 1.541, 11.193], [8.454, 5.959, 5.972], [0.899, 1.294, 10.821], [2.266, 7.08, 14.96], [7.037, 7.037, 10.778], [3.634, 6.554, 7.953], [2.22, 6.694, 5.789], [8.966, 0.123, 11.081], [1.938, 1.7, 6.704], [7.77, 4.581, 5.382], [6.352, 8.117, 5.876], [4.83, 7.526, 5.731], [7.459, 4.061, 9.18], [2.761, 10.191, 8.983], [9.515, 2.523, 11.939], [3.028, 2.708, 6.002], [8.937, 8.804, 8.818], [8.604, 5.205, 8.946], [8.655, 2.882, 6.899], [9.319, 1.898, 9.297], [2.636, 6.815, 13.394], [4.942, 1.888, 16.508], [2.965, 3.007, 10.773], [9.804, 1.466, 10.776], [7.491, 9.409, 8.259], [9.236, 10.458, 5.172], [0.541, 7.594, 7.69], [7.454, 10.021, 11.013], [6.641, 9.567, 5.144], [3.904, 3.24, 8.351], [10.012, 4.357, 8.721], [6.782, 10.088, 9.536], [6.643, 8.289, 7.458], [4.151, 7.467, 9.288], [6.493, 3.687, 10.436], [3.29, 7.295, 10.708], [7.672, 0.173, 7.25], [8.137, 1.098, 13.989], [0.144, 10.117, 7.457], [0.609, 8.67, 5.289], [5.844, 3.1, 6.588], [0.024, 8.908, 8.538], [0.727, 7.261, 6.089], [7.322, 1.73, 5.064], [6.207, 7.218, 13.448], [7.155, 0.813, 18.611], [1.319, 9.411, 9.421], [1.306, 0.767, 5.532], [0.179, 10.134, 5.827], [3.389, 7.747, 12.281], [0.671, 2.4, 7.505], [6.774, 6.324, 12.211], [3.73, 6.478, 6.356], [7.495, 7.1, 5.33], [3.249, 0.447, 10.334], [7.357, 3.101, 5.97], [10.129, 5.264, 20.288], [2.08, 1.78, 19.489], [7.335, 7.046, 23.508], [1.09, 3.534, 19.732], [1.264, 7.465, 17.647], [8.483, 1.796, 23.936], [9.96, 9.245, 16.379], [8.809, 3.547, 22.123], [7.769, 3.482, 19.519], [10.226, 8.815, 20.372], [3.232, 5.292, 23.934], [0.835, 3.543, 21.93], [0.796, 8.795, 23.889], [0.756, 10.48, 19.743], [8.835, 1.95, 18.519], [8.484, 8.794, 23.936], [5.802, 3.563, 19.839], [6.083, 3.548, 21.923], [2.999, 8.7, 17.787], [3.216, 1.727, 17.649], [0.793, 7.158, 19.744], [7.335, 3.546, 23.51], [3.238, 8.799, 23.932], [6.042, 8.797, 23.877], [4.674, 8.798, 22.403], [7.082, 10.304, 16.021], [9.926, 8.796, 22.414], [3.237, 1.796, 23.932], [7.832, 3.096, 16.949], [3.554, 3.546, 22.115], [4.912, 7.914, 12.745], [9.243, 3.858, 14.339], [2.127, 8.775, 19.636], [3.559, 7.047, 22.123], [5.316, 4.782, 16.678], [4.674, 1.798, 22.402], [7.338, 0.045, 23.509], [0.793, 1.798, 23.891], [9.926, 1.797, 22.415], [2.088, 3.545, 23.513], [5.677, 10.429, 19.658], [6.815, 8.73, 18.906], [8.807, 7.049, 22.118], [6.038, 5.297, 23.88], [2.088, 7.046, 23.514], [6.085, 7.045, 21.921], [0.837, 7.049, 21.929], [4.933, 5.315, 20.31], [3.558, 0.049, 22.116], [9.573, 7.087, 18.623], [2.76, 8.58, 15.584], [2.092, 0.046, 23.514], [4.219, 10.341, 18.23], [5.703, 7.115, 19.678], [9.439, 5.422, 16.724], [10.098, 1.835, 20.242], [5.067, 1.755, 20.324], [0.79, 5.3, 23.881], [8.097, 7.67, 16.567], [8.48, 5.299, 23.932], [4.671, 5.296, 22.405], [3.345, 5.016, 17.607], [6.042, 1.799, 23.876], [4.761, 8.763, 20.362], [2.063, 5.311, 19.284], [8.815, 5.17, 18.697], [6.948, 5.923, 18.568], [8.81, 0.046, 22.123], [0.836, 0.045, 21.934], [6.085, 0.045, 21.923], [8.048, 9.506, 17.496], [9.922, 5.299, 22.408], [6.135, 3.199, 16.103], [5.976, 6.43, 14.77], [2.758, 9.221, 12.618], [10.159, 3.575, 18.298], [6.664, 10.336, 14.116], [5.112, 4.626, 10.348], [2.871, 0.005, 14.0], [7.222, 3.691, 11.837], [2.158, 3.427, 17.249], [9.834, 3.615, 16.129], [0.618, 7.044, 15.074], [9.587, 0.045, 18.509], [6.439, 3.101, 14.308], [4.768, 0.009, 14.326], [6.486, 6.446, 16.56], [8.2, 2.864, 13.27], [10.038, 7.237, 16.619], [1.635, 10.422, 17.749], [2.836, 5.924, 15.922], [2.511, 0.987, 15.769], [7.123, 8.561, 13.854], [0.886, 10.391, 14.269], [0.611, 0.25, 16.071], [4.309, 3.373, 18.523], [2.739, 1.411, 12.789]]}, "structure_after_r2SCAN": {"cell_angstrom": [10.5, 10.5, 29.0], "elements": "O O O O Si O Si O O O O O Si O O Si Si Si O Si Si O O O Si O Si O O Si O O O Si O O O O O Si Si O O Si O O O O O Si Si O O O O O O Si Si O Si O O O Si Si O O Si O O Si O O Hf Hf O O O O O O O O O Hf Hf O Hf O Hf Hf Hf Hf O O Hf O Hf O O O O O O O O Hf Hf O Hf Hf Hf O O O Hf O O O O O O Hf O Hf O O O O O O Hf Hf O O O Hf O O O O Hf Hf Ta O O O Ta O Ta O O Mg O O O O Mg Ta Ta O O O O O Ta O O", "tags": "1011000011011110101110010000111011011111000100010111010000001110010100101121121211222112121112222122121112122222112222212112111112122121111222121111111111111111111111111", "positions_angstrom": [[3.816, 8.989, 8.756], [8.443, 6.073, 7.605], [5.591, 2.302, 10.13], [9.768, 1.516, 16.392], [9.724, 2.888, 8.086], [2.887, 0.908, 7.791], [4.263, 3.494, 6.758], [10.034, 6.24, 5.595], [6.472, 0.102, 12.149], [3.942, 6.91, 18.104], [4.219, 4.968, 6.092], [8.257, 6.211, 10.14], [4.261, 3.258, 9.891], [5.667, 7.229, 9.788], [7.6, 8.398, 11.25], [7.697, 0.242, 5.616], [2.364, 1.543, 11.174], [8.454, 5.959, 5.972], [0.839, 1.326, 10.778], [2.002, 6.903, 14.902], [6.976, 7.004, 10.776], [3.634, 6.554, 7.953], [2.22, 6.694, 5.789], [8.927, 0.061, 11.038], [1.938, 1.7, 6.704], [7.77, 4.581, 5.382], [6.352, 8.117, 5.876], [4.83, 7.526, 5.731], [7.434, 4.05, 9.145], [2.743, 10.194, 8.983], [9.408, 2.37, 12.03], [3.028, 2.708, 6.002], [8.935, 8.8, 8.818], [8.588, 5.193, 8.937], [8.655, 2.882, 6.899], [9.274, 1.925, 9.312], [2.413, 6.71, 13.332], [4.617, 1.751, 16.422], [2.95, 2.997, 10.788], [9.737, 1.43, 10.777], [7.491, 9.409, 8.259], [9.236, 10.458, 5.172], [0.541, 7.594, 7.69], [7.415, 9.967, 11.005], [6.641, 9.567, 5.144], [3.904, 3.24, 8.351], [10.012, 4.357, 8.721], [6.748, 10.054, 9.532], [6.643, 8.289, 7.458], [4.104, 7.456, 9.288], [6.468, 3.67, 10.396], [3.186, 7.236, 10.666], [7.672, 0.173, 7.25], [7.934, 0.994, 14.061], [0.144, 10.117, 7.457], [0.609, 8.67, 5.289], [5.844, 3.1, 6.588], [0.024, 8.908, 8.538], [0.727, 7.261, 6.089], [7.322, 1.73, 5.064], [6.014, 7.116, 13.422], [6.83, 0.63, 18.596], [1.304, 9.415, 9.432], [1.306, 0.767, 5.532], [0.179, 10.134, 5.827], [3.204, 7.652, 12.248], [0.671, 2.4, 7.505], [6.659, 6.284, 12.19], [3.73, 6.478, 6.356], [7.495, 7.1, 5.33], [3.206, 0.448, 10.348], [7.357, 3.101, 5.97], [9.79, 5.071, 20.217], [1.752, 1.566, 19.438], [6.995, 6.85, 23.44], [0.776, 3.345, 19.603], [0.964, 7.259, 17.587], [8.142, 1.6, 23.868], [9.662, 9.053, 16.305], [8.469, 3.351, 22.055], [7.433, 3.306, 19.459], [9.881, 8.628, 20.306], [2.892, 5.096, 23.865], [0.495, 3.347, 21.862], [0.456, 8.599, 23.82], [0.423, 10.288, 19.67], [8.493, 1.764, 18.458], [8.144, 8.598, 23.868], [5.477, 3.369, 19.777], [5.743, 3.352, 21.855], [2.673, 8.528, 17.73], [2.909, 1.558, 17.592], [0.469, 6.966, 19.681], [6.995, 3.35, 23.441], [2.898, 8.603, 23.864], [5.702, 8.601, 23.809], [4.334, 8.602, 22.335], [6.798, 10.16, 16.007], [9.586, 8.6, 22.346], [2.897, 1.6, 23.864], [7.498, 2.919, 16.89], [3.214, 3.35, 22.047], [4.716, 7.815, 12.74], [8.985, 3.778, 14.341], [1.785, 8.592, 19.574], [3.218, 6.85, 22.055], [5.018, 4.629, 16.61], [4.334, 1.602, 22.334], [6.998, -0.151, 23.441], [0.453, 1.601, 23.823], [9.586, 1.601, 22.347], [1.748, 3.348, 23.445], [5.339, 10.243, 19.602], [6.458, 8.543, 18.837], [8.467, 6.853, 22.05], [5.698, 5.101, 23.812], [1.748, 6.85, 23.445], [5.744, 6.848, 21.853], [0.497, 6.853, 21.861], [4.601, 5.116, 20.242], [3.218, -0.147, 22.048], [9.261, 6.912, 18.546], [2.494, 8.383, 15.56], [1.752, -0.15, 23.446], [3.884, 10.182, 18.174], [5.362, 6.928, 19.622], [9.107, 5.253, 16.663], [9.763, 1.651, 20.166], [4.717, 1.569, 20.256], [0.45, 5.104, 23.813], [7.793, 7.501, 16.512], [8.14, 5.103, 23.864], [4.331, 5.1, 22.337], [3.043, 4.874, 17.572], [5.702, 1.603, 23.808], [4.414, 8.573, 20.296], [1.74, 5.156, 19.26], [8.483, 4.996, 18.626], [6.625, 5.757, 18.517], [8.47, -0.15, 22.055], [0.496, -0.151, 21.865], [5.745, -0.151, 21.855], [7.739, 9.304, 17.455], [9.582, 5.103, 22.34], [5.824, 3.048, 16.008], [5.746, 6.284, 14.71], [2.565, 9.128, 12.57], [9.802, 3.396, 18.223], [6.45, 10.234, 14.084], [5.09, 4.608, 10.338], [2.645, -0.08, 13.938], [7.188, 3.673, 11.803], [1.782, 3.273, 17.344], [9.588, 3.447, 16.113], [0.352, 6.856, 15.014], [9.267, -0.138, 18.428], [6.164, 2.944, 14.212], [4.54, -0.116, 14.253], [6.2, 6.282, 16.51], [8.006, 2.744, 13.266], [9.745, 7.053, 16.544], [1.306, 10.216, 17.668], [2.546, 5.708, 15.846], [2.217, 0.845, 15.724], [6.916, 8.462, 13.848], [0.656, 10.232, 14.189], [0.307, 0.064, 15.985], [4.007, 3.202, 18.436], [2.573, 1.372, 12.788]]}, "run_times": ["melt and quench of 2 cells with the learned potential PET-MAD, 64 runs (169 atoms): 2,224 to 4,476 s each on 4 vCPUs (AMD EPYC, Intel Xeon).", "r²SCAN relaxation, 128 runs (169 atoms): 119 to 1,225 s each on 16 vCPUs (AMD EPYC, Intel Xeon).", "HSE06 single point, 4 runs (169 atoms): 440 to 830 s each on 16 vCPUs (AMD EPYC, Intel Xeon)."]}